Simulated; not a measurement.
{"formula": "K2CeInBr8", "space_group": "P2/m", "property": "refractive index and optical absorption", "method": {"name": "r²SCAN+U by independent particles, moved to HSE06's gap, without excitons, local fields, phonons or spin–orbit coupling", "program": "dft", "known_error": "We have no test on magnets, and in our tests on 54 other crystals with direct gaps over 1.2 eV, it missed the refractive index measured below the gap by 3% on average."}, "notes": ["In a magnet one shift for all transitions is crude, and those within an ion's own shell, which colour many such crystals, are missing. r²SCAN+U misplaces the f levels of Ce, so the transitions from or to them are unreliable.", "Spin–orbit coupling, which is left out, splits a partly filled f shell, and may change the gap and this spectrum markedly.", "The onsets share the error of HSE06's gap. We have no test on such magnets, and in our tests on 44 magnetic insulators of 3d metals HSE06 missed the measured gap by 0.7 eV on average.", "The remaining notes are on the crystal's structure and ground state.", "In our tests on UO₂, CeO₂ and CeF₃, the gap in r²SCAN+U was about 1 to 3 eV too narrow (against the measured gaps in Chen and Kaltsoyannis, J. Phys. Chem. C 126, 11426, 2022; Lukens et al., Chemical Science, 2023; and Itoh et al., Journal of Luminescence, 2009).", "r²SCAN+U can choose the wrong magnetic order, or give one to a crystal that really has none."], "caution": "The crystal's structure or ground state is in some doubt; see the notes after the results.", "values": {"refractive_index_at_long_wavelengths": 1.71, "electronic_permittivity": 2.93, "refractive_index_at_589_nm": 1.74, "refractive_index_at_589_nm_by_polarisation": {"at 32° from a": 1.7, "along b": 1.75, "at 35° from c": 1.78}, "birefringence_at_long_wavelengths": 0.072, "birefringence_at_589_nm": 0.08, "abbe_number": 33, "onset_of_direct_absorption_at_1_per_μm_eV": 4.57, "onset_above_band_gap_eV": 1.13, "onset_of_direct_absorption_at_10_per_μm_eV": 5.47, "direct_absorption_at_589_nm_per_μm": 0, "efficiency_of_an_ideal_solar_cell_0.5_μm_thick_by_direct_absorption_percent": 0.1}, "structure": {"cell": {"a": 7.104, "b": 8.72, "c": 7.214, "beta": 93.12}, "sites": [["K", "2i", 0, 0.2596, 0], ["Ce", "1g", 0.5, 0, 0.5], ["In", "1h", 0.5, 0.5, 0.5], ["Br", "2m", 0.2748, 0, 0.1608], ["Br", "2n", 0.3042, 0.5, 0.1866], ["Br", "4o", 0.2743, 0.2662, 0.6301]], "relaxed_in": "r²SCAN+U (U = 1 eV on Ce)", "starting_structure": "a calculated one from the Alexandria database"}, "ground_state": {"method": "r²SCAN+U", "program": "dft", "energy_above_hull_meV_per_atom": 72, "magnetic_order": "ferromagnetic", "kind_of_order_is_decided_in_this_method": false}, "notes_on_the_results": {"notes": ["Every transition is moved up by 1.60 eV, which makes the least direct gap 3.43 eV, as in HSE06. That is also its band gap.", "The transition across r²SCAN+U's least direct gap, at Γ, is forbidden or nearly so: its Kane energy 2|p|²/m is under 0.01 eV. The first transition at that point whose mean Kane energy is 1 eV or more lies 1.38 eV higher.", "Direct absorption that is under 1 per μm, but can still matter in a thick piece, begins at the least direct gap of 3.43 eV.", "Some polarisation reaches 1 per μm at 4.53 eV, and at 4.72 eV all of them do, a spread of 0.19 eV. The first polarisation lies at 43° from c and the last at 19° from a, 62° apart.", "Up to 10 eV, the mean ε₂, smoothed by 0.1 eV, has peaks of 0.99 at 5.7 eV, 4.3 at 7.1 eV and 4.6 at 9.4 eV.", "The remaining notes are on the crystal's structure and ground state.", "The magnetic order is undecided, since the lowest states are too close to rank with confidence.", "The magnetic order is in doubt, since the runs that ranked the orders may have filled the orbitals differently."]}, "run_times": {"this_property": ["HSE06 single point with band energies (12 atoms, 20 k-points, bands at 8 k-points, spin-polarised): 5.1 min on 16 vCPUs (Intel Xeon).", "r²SCAN+U single point with independent-particle optics, 2 runs (12 atoms, 90 k-points, spin-polarised): 67 s (1 k-point for the optics, 38 empty bands) and 10 min (88 empty bands, k·p interpolation between the k-points) on 16 vCPUs (Intel Xeon).", "Together these used 4.4 vCPU-hours."]}}